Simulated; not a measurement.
{"property": "core-level binding energies and their shifts (XPS)", "surface": "hydroxylated MgO(111), with 13.1 bridging OH per nm²", "species": "CF2 (difluorocarbene), after a reaction on the surface. It is split into CHFO (with OH from the slab, with no bond to the surface) and F (bonded to the surface's Mg). Within the adsorbate 1 C–F bond opened. Within the slab 3 Mg–O bonds opened.", "structure_from": "r²SCAN+rVV10 in our DFT code relaxed it, after a search with a learned potential. That search was for the whole adsorbate and met this product on the way, so other products may lie lower, and the barrier to it wasn't calculated. In that functional it lies at -2.44 eV from the clean slab and the free adsorbate.", "series": ["Core levels of the products of the adsorption of CF2 on hydroxylated crystalline oxides, changing the oxide"], "slab": "The slab was cut from the bulk crystal, with 3 layers of Mg, of which the lowest is held. Both its outer planes are of OH. Here its cell has 24 H, 48 O, 36 Mg, C and 2 F in all, on 0.91 nm², which makes 1.09 of the added species per nm².", "definition": "A binding energy is the energy that takes one electron out of that atom's core shell, with the other electrons relaxed and the nuclei held, as in the main line of an X-ray photoelectron spectrum (XPS). It counts from the clean face's vacuum level, with the substrate's own lines held where they are on the clean face, as spectra are aligned in practice. A measured spectrum counts from the sample's Fermi level, and so lies several eV lower, so it's the distances between the lines here, the substrate's included, that compare with one. A shift is this line less the other, so that a positive one is a higher binding energy. Its initial-state part is the change in the depth of the shell's Kohn–Sham level without a hole, and its final-state part is the rest, which is negative where the hole is better screened. Satellites, multiplets and vibrations are left out.", "method": "Plane-wave PAW DFT in VASP 6.6.1, in r²SCAN, HSE06 and PBEsol, all on that one structure, with a cutoff of 450 eV, real-space projectors, Gaussian smearing of 0.05 eV, the Γ point, and the Coulomb kernel cut off across the vacuum. The PAW files are H, O, Mg_GW, C and F. Each energy is the difference of two self-consistent total energies, with and without the hole (ΔSCF). The hole is spherical and has no spin, and the rest of the core is frozen. The runs have no spin. The electron leaves the slab. Our own classical correction turns the thin slab, with a hole in every cell, into a thick solid with one hole. It treats the hole as a charge in a layered dielectric (after Komsa and Pasquarello, Phys. Rev. Lett. 110, 095505, 2013), whose permittivity is the slab's own answer to a field in r²SCAN. With a hole the bands' fillings are held, with few or no empty bands, so VASP's warnings of too few bands and of their order are expected. The energy is minimised until a step gains under 3 meV, or for at most 16 steps (twice, if those still gain over 30), in PBEsol from the ground state's orbitals, and then in each other functional from the last one's. That aims at the state which grows out of the ground state, though where the hole pulls an empty level down, electrons can drift into it. Charges are Bader's, from critic2, and count the hole's own. They're only a rough guide to a shift, since a hole makes its atom's basin swell, and the border between two atoms of one element moves easily. So a species' gain of Bader electrons overstates what the hole draws from the slab, most of all where its atom is bonded to the surface. A bond here is a distance within about 0.4 Å of the sum of two covalent radii.", "scale": "The calculation gives only differences, so each functional is made to match one measured line of each element, which no shift depends on: F 1s at 694.31 eV in HF gas (as given by Beach, 1985); C 1s at 290.84 eV in CH4 gas (as given by Wang and Chong, 2025); Mg 2p3/2 at 49.5 eV from the Fermi level in magnesium (as given by the X-Ray Data Booklet), with HSE06 made to match r²SCAN on MgCp2 gas instead; O 1s at 539.9 eV in H2O gas (as given by Ozaki et al., 2016). ", "known_errors": "Our lab check was on OH, water and small molecules on oxides, half of them on TiO₂. r²SCAN missed 14 measured shifts between two lines of one element in one sample by 0.30 eV on average, or 11% of their mean size (HSE06 by 0.31 eV and PBEsol by 0.29 eV), and by 1.1 at most, and had the right sign in 14 of the 14 of 0.2 eV or more. It missed 4 distances between lines of unlike elements by 0.34 eV on average, or 0.16% (HSE06 by 0.26 eV and PBEsol by 0.53 eV), and by 0.5 at most. That met our own marks. It had no case like this one, with such a species on this sort of substrate, so these values' errors may be larger. The scale of Mg is set in a metallic crystal, and carries over to other materials less well. On such scales r²SCAN's binding energies of gases were off from measurements by -0.1 to +0.1 eV for Sn, -1.2 to -0.3 eV for Ti, -1.1 to -0.3 eV for Cr, +0.3 to +0.4 eV for Fe and +0.2 to +0.9 eV for Co (at most 0.3%), and no other element was tested. A distance between such a line and another element's has that error too, and shifts between like compounds should be surer. On the molecules by which we chose the PAW files, r²SCAN's shifts differed on average from those of all-electron PySCF, whose whole core relaxes, by 0.03 eV for F (3%; 8 molecules; 0.01 eV in the final-state part alone), 0.05 eV for C (1%; 10 molecules; 0.03 eV in the final-state part alone), 0.29 eV for Mg (12%; 4 molecules; 0.07 eV in the final-state part alone) and 0.03 eV for O (2%; 8 molecules; 0.05 eV in the final-state part alone). In tests on a few insulators and semiconductors, a line moved by 0.03 eV on average and 0.16 at most with the holes twice as far apart, at the same coverage (21 holes, in PBEsol); by 0.03 eV on average and 0.10 at most with a thicker slab (9 holes, in PBEsol); by 0.01 eV on average and 0.08 at most with a finer k-mesh (15 holes, in PBEsol); by 0.03 eV on average and 0.13 at most with a cutoff of 600 eV and exact projectors (9 holes, in r²SCAN). Between our thin slabs of one compound, the distance of the substrate's own lines from each other varies by up to about 0.4 eV (0.7 in SrTiO₃). No shift of a surface species from a free molecule was checked against measurements, and such a one also has the error of the face's vacuum level. The lines are for this coverage, and include the field of the species in the other cells. In three PBEsol tests outside metals, a quarter of the coverage moved a line by 0.14 to 0.37 eV, or 14 to 27% of the species' change to the vacuum level. A line also depends on its structure: bonds 0.02 Å shorter moved one molecule's Hf 4f by 0.22 eV.", "substrate": {"about": "Its own lines are of a hole on one atom near the clean slab's middle, which is only 3 Å under its outermost atoms, moved by their initial-state shifts to the mean of that element's atoms there.", "binding_energy_eV": {"Mg 2p3/2": {"r²SCAN": 51.51, "HSE06": 51.55, "PBEsol": 51.35}, "O 1s": {"r²SCAN": 532.23, "HSE06": 532.09, "PBEsol": 532.36}}, "electronic_permittivity_in_the_slab's_middle_in_r²SCAN": 2.9, "change_of_the_vacuum_level_from_the_clean_face's_in_r²SCAN_eV": 1.44}, "lines": [{"line": "F 1s", "atom": "F1", "which_is": "F, bonded to 3 Mg of the surface", "atoms_like_it_with_itself": 1, "bond_lengths_ang": {"surface Mg": [2.04, 2.04, 2.06]}, "hydrogen_bonds": ["accepted from O, 1.42 Å from the H"], "height_over_the_clean_face's_outermost_heavy_atom_ang": 0.0, "binding_energy_eV": {"r²SCAN": 688.74, "HSE06": 688.54, "PBEsol": 688.7}, "shifts": [{"from": "free CF2's F bonded to C", "eV": {"r²SCAN": -6.75, "HSE06": -6.93, "PBEsol": -6.83}, "initial-state_part_in_r²SCAN_eV": -5.06, "final-state_part_in_r²SCAN_eV": -1.69}], "in_r²SCAN": {"bader_charge_without_and_with_the_hole_e": [-0.86, -0.06], "species'_gain_of_bader_electrons_with_the_hole": 0.12, "correction_for_the_hole's_images_already_included_eV": 3.13}}, {"line": "C 1s", "atom": "C2", "which_is": "C in CF, bonded to F, and to O of the surface", "atoms_like_it_with_itself": 1, "bond_lengths_ang": {"F": [1.34], "surface O": [1.27]}, "height_over_the_clean_face's_outermost_heavy_atom_ang": 2.7, "binding_energy_eV": {"r²SCAN": null, "HSE06": null, "PBEsol": null}}, {"line": "F 1s", "atom": "F3", "which_is": "F in CF, bonded to C", "atoms_like_it_with_itself": 1, "bond_lengths_ang": {"C": [1.34]}, "height_over_the_clean_face's_outermost_heavy_atom_ang": 4.0, "rerun": "So r²SCAN and HSE06 were run again from r²SCAN's own ground state, which stops sooner, with less of that transfer, and those are the values here. Where a transfer is real, the first value may be the better one. PBEsol's correction for the images takes the new dipole too. At first r²SCAN gave 690.63 eV.", "doubt": "Its energy was slow to settle, probably as electrons drifted into a level that the hole pulls down. So every functional's value may include some or all of that transfer, and a measured line may be split, or lie higher. ", "binding_energy_eV": {"r²SCAN": 690.98, "HSE06": 690.95, "PBEsol": 691.02}, "shifts": [{"from": "free CF2's F bonded to C", "eV": {"r²SCAN": -4.51, "HSE06": -4.52, "PBEsol": -4.51}, "initial-state_part_in_r²SCAN_eV": -3.07, "final-state_part_in_r²SCAN_eV": -1.44}], "in_r²SCAN": {"bader_charge_without_and_with_the_hole_e": [-0.69, 0.06], "species'_gain_of_bader_electrons_with_the_hole": 0.25, "correction_for_the_hole's_images_already_included_eV": 3.67}}, {"line": "Mg 2p3/2", "atom": "Mg4", "which_is": "surface Mg bonded to 5 O, and to F of the species", "atoms_like_it_with_itself": 3, "bond_lengths_ang": {"O": [2.0, 2.0, 2.06, 2.08, 2.08], "species F": [2.04]}, "height_over_the_clean_face's_outermost_heavy_atom_ang": -1.1, "binding_energy_eV": {"r²SCAN": 51.9, "HSE06": 51.95, "PBEsol": 51.72}, "shifts": [{"from": "the substrate's own line", "eV": {"r²SCAN": 0.38, "HSE06": 0.4, "PBEsol": 0.38}, "initial-state_part_in_r²SCAN_eV": 0.16, "final-state_part_in_r²SCAN_eV": 0.22}], "in_r²SCAN": {"bader_charge_without_and_with_the_hole_e": [1.67, 2.33], "range_of_the_like_atoms'_initial-state_shifts_from_this_one_eV": [-0.1, 0.0], "correction_for_the_hole's_images_already_included_eV": 2.99}}, {"line": "O 1s", "atom": "O5", "which_is": "surface O bonded to H, and to C of the species", "atoms_like_it_with_itself": 1, "bond_lengths_ang": {"H": [1.03], "species C": [1.27]}, "hydrogen_bonds": ["donated to F, 1.42 Å from the H"], "height_over_the_clean_face's_outermost_heavy_atom_ang": 2.4, "rerun": "So r²SCAN and HSE06 were run again from r²SCAN's own ground state, which stops sooner, with less of that transfer, and those are the values here. Where a transfer is real, the first value may be the better one. PBEsol's correction for the images takes the new dipole too. At first r²SCAN gave 537.48 eV.", "doubt": "Its energy was slow to settle, probably as electrons drifted into a level that the hole pulls down. So every functional's value may include some or all of that transfer, and a measured line may be split, or lie higher. ", "binding_energy_eV": {"r²SCAN": 537.81, "HSE06": 537.78, "PBEsol": 537.79}, "shifts": [{"from": "the substrate's own line", "eV": {"r²SCAN": 5.58, "HSE06": 5.69, "PBEsol": 5.43}, "initial-state_part_in_r²SCAN_eV": 4.58, "final-state_part_in_r²SCAN_eV": 1.0}], "in_r²SCAN": {"bader_charge_without_and_with_the_hole_e": [-1.29, -0.76], "correction_for_the_hole's_images_already_included_eV": 3.48}}], "agreement_of_the_functionals": {"shifts_whose_sign_they_agree_on": 4, "shifts_whose_sign_they_disagree_on": 0, "their_mean_span": "0.12 eV, or 3% of the shifts' mean size"}, "clean_face's_top_atoms'_binding_energies_in_r²SCAN_eV": ["O bonded to H and 3 Mg, 0.0 Å deep: 534.41", "Mg bonded to 6 O, 1.1 Å deep: 51.65", "O bonded to 6 Mg, 2.3 Å deep: 532.23"], "structure": {"about": "In Å, with z along the outward normal. The atoms with lines are numbered, and the rest of the species and the slab's nearest atoms follow.", "cell_ang": [[10.276, 0.0, 0.0], [-5.138, 8.899, 0.0], [0.0, 0.0, 22.0]], "atoms": ["F1 0.00 0.00 0.00", "C2 0.78 -1.29 2.72", "F3 0.82 -1.36 4.06", "Mg4 -1.74 0.00 -1.07", "O5 0.12 -0.23 2.43", "H 0.07 -0.14 1.41", "O -2.54 -1.46 0.03", "O -2.54 1.47 0.03", "Mg 0.87 1.51 -1.07", "O -3.43 0.00 -2.25", "Mg 0.87 -1.50 -1.10", "O -0.86 -1.47 -2.25", "O -0.85 1.48 -2.24", "H 2.34 -1.57 0.96", "H 0.20 -2.82 0.96", "H -2.54 -1.46 0.99", "H -2.56 1.46 0.98", "O 1.70 0.01 -2.25", "O 2.53 -1.47 0.03", "O 2.53 1.47 0.03", "O 0.01 -2.93 0.03", "Mg -2.58 -1.48 -3.46", "Mg -2.58 1.49 -3.46", "Mg -4.28 -1.48 -1.01", "O 0.00 2.94 0.03", "Mg -4.28 1.49 -1.01", "Mg 0.00 0.01 -3.48", "Mg -1.72 2.98 -1.01", "Mg -1.71 -2.96 -1.01"]}, "run_times": ["the ground state of a slab in VASP, in PBEsol and then r²SCAN and then HSE06, with its answer to a field (111 atoms): 556 s on 16 vCPUs (AMD EPYC).", "a core hole of a slab in VASP, in PBEsol and then r²SCAN and then HSE06, 5 runs (111 atoms): 241 to 508 s each on 16 vCPUs (AMD EPYC, Intel Xeon).", "a core hole of a slab in VASP, in r²SCAN and then HSE06, 2 runs (111 atoms): 472 to 618 s each on 16 vCPUs (AMD EPYC, Intel Xeon)."]}